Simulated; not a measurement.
{"step": "cyclo[CH(SiI3)CHCHCHCH]* → cyclo[CH(SiI2)CHCHCHCH]* + I*", "face": "TaSi₂(10-12)", "about": "Part of a network of reactions for the thermal atomic layer deposition of TaSi2 on itself. The slab was cut from the crystal at rev-vdW-DF2's lattice (a = 4.800, c = 6.586 Å), and is 7.6 Å thick, with its lowest 52% of atoms held and Si outermost. In rev-vdW-DF2 it had the lowest surface energy of 24 endings of 6 low-index faces that aren't polar, each in its smallest cell, at chemical potentials midway between those of the film's equilibria with its two neighbouring solids. In rev-vdW-DF2's tests of this slab with Cl, CO and an adatom, a finer k-mesh than the energies' moved an energy of adsorption by up to 0.009 eV (0.6%), a wider cell (where the site was the same) by 0.01 eV (0.7%), and more held layers by 0.06 eV (3.8%), where the percentages are of those energies' mean size.", "method": "Plane-wave PAW DFT in our DFT code. rev-vdW-DF2 made the structures and vibrations, from starts that learned potentials proposed, and r²SCAN+rVV10, optB88-vdW and RPBE are single points on those structures. optB88-vdW is close kin to rev-vdW-DF2, so their agreement shows little, and RPBE has no dispersion, so it binds large fragments too weakly. A star marks what is adsorbed. Each fragment is alone in its cell on a clean face, where a film that grows is crowded and rough. Energies are electronic, with no zero-point energy unless they say so. The slab is Ta27Si60, with its lowest 45 atoms held, in a cell of 1.53 nm² by 27.5 Å, with a dipole correction. Its k-mesh is 2×2 shifted for structures and 3×3 shifted for energies, which are extrapolated from a Gaussian smearing of 0.2 eV. Each energy had a search for lower electronic states. rev-vdW-DF2's also tested for a magnet, and the other methods have spin only where it found one. Wavenumbers are with the slab held still, so by the reduced mass the stretch of a bond to one of its atoms is too low, by up to about half where that atom is much the lighter. Reactants and products are each at their lowest found, and apart, from runs that aren't among those timed here. For a metal complex that any cycle doses, a whole silane, H2, O2, O3 and N2O, that is only among the forms in which it lands from the gas. Free molecules and solids were relaxed in rev-vdW-DF2 too, in cells and meshes of their own, and each method has one cutoff for them and the slab. Atoms count as bonded within 1.22 times the sum of their covalent radii plus 0.1 Å, and hollows of different stacking aren't told apart.", "search": "The learned potential PET-MAD began 18 scans and 40 guesses with the bonds half made, and refined the lowest, which it also tried at 24 other places. Another learned potential climbed from 32 copies of the lowest tops. DFT tried 2 of the lowest paths, and a lower one may exist. Moves between sites and conformers are taken to be faster than the step. One calculator jumped between all these structures, which is the likely cause of any warning on its trajectory's energy.", "known_errors": ["Against 15 barriers of small molecules on Ru, Rh, Ir and NiAl, derived from measurements (three are those of functionals that match molecular beams, one of them RPBE), the mean absolute error was 0.41 eV (46% of the mean size) in rev-vdW-DF2, 0.50 (55%) in r²SCAN+rVV10, 0.35 (39%) in optB88-vdW and 0.16 (18%) in RPBE. On average rev-vdW-DF2 put the 7 from the gas 0.56 eV (77%) too low, the 5 splittings on the surface 0.29 eV (31%) too low and the 3 recombinations 0.28 eV (22%) too high. In rev-vdW-DF2, 29 differences between them of over 0.2 eV (0.87 on average) were 58% off, and 86% had the right sign. So rev-vdW-DF2 missed our pass mark (0.2 eV and 25%, with differences under 50% off and 85% right in sign). RPBE met it. Trends between faces are barely tested. No measured case had a halogen, a precursor or a large ligand, or was on Mo or a silicide.", "A random 162 steps were searched again on PET-MAD alone, about three times as hard and from another seed. In rev-vdW-DF2 its top was over 0.1 eV lower (about 14% of a typical barrier) in 24, and that much higher in 11. Only 10 of the lower ones were converged saddles that lead to the products, and those were at most 0.5 eV lower.", "As a test of the program alone, VASP made r²SCAN+rVV10 single points on the same structures for 1099 steps of smaller fragments without spin. Its barriers differed from our DFT code's by a mean 0.004 eV (0.6% of their mean size), and by at most 0.03."], "outcome": "The top is a saddle that was converged on DFT's forces, with a negative curvature along its mode. DFT relaxations from its two sides gave the structures before and after it. Those could stop at 0.05 eV/Å, so either may be a shelf and no true minimum. The I–Si distance is already 3.29 Å in the minimum before this saddle, which is past what counts as a bond. DFT also followed that first stretch, and its top lies 0.33 eV lower in rev-vdW-DF2.", "top_above_the_reactants_eV": {"rev-vdW-DF2": 0.84, "r²SCAN+rVV10": 1.1, "optB88-vdW": 0.83, "RPBE": 1.28, "range": "0.45 eV, 44% of their mean size (0.27 eV without RPBE)"}, "top_above_the_free_molecule_eV": {"rev-vdW-DF2": -0.63, "r²SCAN+rVV10": -0.56, "optB88-vdW": -0.65, "RPBE": 1.41, "range": "2.06 eV, 254% of their mean size (0.09 eV without RPBE)", "signs": "differ, but only by RPBE's"}, "reaction_energy_eV": {"rev-vdW-DF2": -1.63, "r²SCAN+rVV10": -1.55, "optB88-vdW": -1.49, "RPBE": -0.8, "range": "0.83 eV, 61% of their mean size (0.14 eV without RPBE)", "signs": "agree"}, "rates": {"about": "By transition-state theory, at kT/h over the highest in free energy of the top and the two sides, with no tunnelling, diffusion or count of equivalent paths. Where two fragments meet, a constant is per site, and is to be multiplied by both coverages. The adsorbate's atoms vibrate harmonically on a rigid slab, with imaginary modes and those under 50 cm⁻¹ raised to that, which understates the entropy of what is loosely bound.", "°C": [200, 300, 400], "forward": {"rev-vdW-DF2_zero_point_change_to_the_top_eV": -0.03, "rev-vdW-DF2_prefactor_over_the_top_at_300_°C_per_s": "5.6e+12", "log10_rate_constant_per_s": {"rev-vdW-DF2": [4.1, 5.6, 6.7], "r²SCAN+rVV10": [1.4, 3.4, 4.8], "optB88-vdW": [4.2, 5.7, 6.8], "RPBE": [-0.5, 1.8, 3.5], "range": [4.7, 3.9, 3.3], "range_without_RPBE": [2.8, 2.3, 2.0]}}, "backward": {"rev-vdW-DF2_zero_point_change_to_the_top_eV": -0.03, "rev-vdW-DF2_prefactor_over_the_top_at_300_°C_per_s": "1.1e+13", "log10_rate_constant_per_s": {"rev-vdW-DF2": [-13.0, -8.4, -5.2], "r²SCAN+rVV10": [-14.9, -10.0, -6.5], "optB88-vdW": [-11.4, -7.1, -4.1], "RPBE": [-8.8, -5.0, -2.3], "range": [6.1, 5.0, 4.2], "range_without_RPBE": [3.5, 2.9, 2.4]}}, "from_the_gas": {"about": "Of an ideal gas that is trapped at every collision, and then either leaves or takes this step, on 15 sites a nm².", "collisions_per_site_and_s_at_10_Pa": [3700.0, 3400.0, 3100.0], "log10_chance_per_collision": {"rev-vdW-DF2": [-0.9, -1.9, -2.7], "r²SCAN+rVV10": [-1.6, -2.6, -3.2], "optB88-vdW": [-0.8, -1.8, -2.6], "RPBE": [-22.7, -19.9, -18.0], "range": [21.9, 18.1, 15.4], "range_without_RPBE": [0.8, 0.8, 0.6]}}}, "in_rev-vdW-DF2": {"apart": {"cyclo[CH(SiI3)CHCHCHCH]*": "C to 1 Si (×2); C to 1 Ta (×2)", "I*": "I to 1 Si and 2 Ta", "cyclo[CH(SiI2)CHCHCHCH]*": "Si to 1 Si and 1 Ta; I to 1 Si and 1 Ta; C to 1 Si (×2); C to 1 Ta (×2)"}, "along_the_path": {"before": {"eV_against_the_top_on_the_structures_mesh": -0.57, "parting_I1–Si2_Å": 3.29, "bonded": "I to 1 Si and 1 Ta; I to 1 Ta; C to 1 Si (×2)"}, "top": {"eV_against_the_top_on_the_structures_mesh": 0.0, "parting_I1–Si2_Å": 4.63, "bonded": "I to 1 Si; I to 1 Ta; C to 1 Si (×2)"}, "after": {"eV_against_the_top_on_the_structures_mesh": -0.13, "parting_I1–Si2_Å": 5.24, "bonded": "I to 1 Si and 1 Ta; I to 1 Ta; C to 1 Si (×2)"}}, "at_the_top": {"bonds_to_the_slab_Å": {"I1–Si(s)": [2.54], "I3–Ta(s)": [3.04], "C7–Si(s)": [1.92], "C13–Si(s)": [1.92]}, "own_bonds_Å": {"Si2–I3": 2.88, "Si2–I4": 2.54, "Si2–C5": 1.96, "C5–C7": 1.55, "C7–C9": 1.5, "C9–C11": 1.36, "C5–C13": 1.55, "C11–C13": 1.5}, "bader_charge_e": -2.04, "bader_charges_e": {"I1": -0.4, "Si2": 1.05, "I3": -0.36, "I4": -0.47, "C5": -0.59, "C7": -0.59, "C9": -0.12, "C11": -0.12, "C13": -0.6}, "work_function_eV": {"clean": 4.94, "with_it": 5.27}, "d_band_centre_of_the_bonded_atoms_when_clean_eV": 0.62, "largest_move_of_a_slab_atom_Å": 0.19, "wavenumbers_cm-1": "24i 20 21 28 33 59 63 88 121 122 141 158 209 252 278 310 373 499 635 645 720 744 763 866 880 898 966 986 998 1041 1077 1141 1182 1211 1225 1303 1502 2687 2941 2956 3100 3118", "structure_Å": "I1 0.00 0.00 2.02; Si2 -1.76 -4.06 3.37; I3 0.47 -5.48 2.26; I4 -2.46 -5.64 5.25; C5 -2.71 -4.82 1.84; H6 -1.95 -4.48 1.10; C7 -2.89 -6.36 1.75; H8 -2.42 -6.93 2.56; C9 -4.37 -6.57 1.63; H10 -4.85 -7.53 1.78; C11 -5.03 -5.38 1.46; H12 -6.11 -5.26 1.44; C13 -4.09 -4.23 1.44; H14 -4.42 -3.35 2.02; Si(s) -0.58 -0.33 -0.43; Ta(s) 0.02 -5.67 -0.74; Si(s) -2.32 -6.96 0.02; Si(s) -3.81 -3.74 -0.40"}}, "notes": ["cyclo[CH(SiI3)CHCHCHCH]* is taken as it lands from the gas, with no full bond from its Si to the slab. A form with one may be much lower, and may be the one in which it lands on another face.", "In RPBE the reactant lies above the free molecule at this structure, so that method's rates here mean little."], "notes_on_the_results": {"doubts": ["I* moves an atom of the slab by 1.39 Å, so it doesn't simply lie on the face as that was cut."]}, "run_times": ["a search for a fragment's poses with the learned potential PET-MAD (101 atoms): 834 s on 16 vCPUs (AMD EPYC).", "a search for a step's saddles with the learned potential PET-MAD (101 atoms): 1,709 s on 16 vCPUs (Intel Xeon).", "rev-vdW-DF2 search for a saddle and its ends in our DFT code, with the learned potential PET-MAD choosing the steps, 2 runs (101 atoms): 1,180 to 1,461 s each on 16 vCPUs (AMD EPYC).", "rev-vdW-DF2 relaxation of a slab in our DFT code (87 atoms): 36 s on 16 vCPUs (AMD EPYC).", "rev-vdW-DF2 single point on a slab in our DFT code, with a search for lower electronic states, 3 runs (87 to 101 atoms): 43 to 578 s each on 16 vCPUs (AMD EPYC, Intel Xeon).", "r²SCAN+rVV10 single point on a slab in our DFT code, with a search for lower electronic states, 2 runs (87 to 101 atoms): 251 to 309 s each on 16 vCPUs (AMD EPYC).", "optB88-vdW single point on a slab in our DFT code, with a search for lower electronic states, 2 runs (87 to 101 atoms): 106 to 275 s each on 16 vCPUs (AMD EPYC, Intel Xeon).", "RPBE single point on a slab in our DFT code, with a search for lower electronic states, 2 runs (87 to 101 atoms): 64 to 67 s each on 16 vCPUs (AMD EPYC).", "searches for saddles and their ends with a learned potential, and not DFT (101 atoms): 20 s on one shared H100.", "rev-vdW-DF2 force constants of an adsorbate by finite differences in our DFT code, 3 runs (101 atoms): 825 to 1,138 s each on 16 vCPUs (AMD EPYC, Intel Xeon)."]}